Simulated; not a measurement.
{"formula": "C9H20Br4ClN", "space_group": "I-4", "property": "band gap", "method": {"name": "HSE06, without phonons or spin–orbit coupling, but for the values that name the coupling", "program": "dft", "known_error": ""}, "notes": ["HSE06's band edges were sought on its k-mesh, at points where the ground state's bands lie at or near their edges, and where its own levels pointed to a narrower gap. So a place that symmetry doesn't fix is usually taken from those bands, and is only rough.", "Coordinates of k are in the reciprocal axes of the conventional cell."], "values": {"band_gap_eV": 3.99, "gap_type": "indirect", "valence_top_at": "zone-boundary point k = (0.5, 0.5, 0)", "conduction_bottom_at": "Γ", "least_direct_gap_eV": 4.37, "least_direct_gap_at": "near k = (0.17, 0.17, 0)", "band_gap_with_spin_orbit_eV": 3.98}, "structure": {"cell": {"a": 7.938, "c": 12.092}, "sites": [["C", "2a", 0, 0, 0], ["C", "8g", 0.0189, 0.2258, 0.6504], ["C", "8g", 0.1111, 0.1121, 0.5703], ["H", "8g", 0.0297, 0.8008, 0.3864], ["H", "8g", 0.0575, 0.6792, 0.6088], ["H", "8g", 0.0595, 0.8436, 0.7088], ["H", "8g", 0.115, 0.2915, 0.6984], ["H", "8g", 0.183, 0.1878, 0.5122], ["N", "2b", 0, 0, 0.5], ["Br", "8g", 0.0127, 0.7991, 0.0947], ["Cl", "2c", 0, 0.5, 0.25]], "relaxed_in": "r²SCAN+rVV10", "starting_structure": "a measured one from the Crystallography Open Database"}, "ground_state": {"method": "r²SCAN+rVV10", "program": "dft", "energy_above_hull_meV_per_atom": 121, "band_gap_eV": 3.06, "magnetic_order": "none"}, "notes_on_the_results": {"notes": ["The gap with spin–orbit coupling is HSE06's, less the 0.01 eV that the coupling takes from the gap in r²SCAN on this structure."]}, "run_times": {"this_property": ["HSE06 single point with band energies (35 atoms, 16 k-points, bands at 3 k-points): 14 s on 16 vCPUs (AMD EPYC).", "r²SCAN single point (35 atoms, 3×3×3 k-mesh): 5 s on 4 vCPUs (AMD EPYC).", "r²SCAN single point (35 atoms, 5×5×5 k-mesh): 7 s on 16 vCPUs (AMD EPYC).", "r²SCAN single point with band energies, 2 runs (35 atoms, 3×3×3 k-mesh): 7 s (bands at 35 k-points) and 9 s (bands at 21 k-points) on 16 vCPUs.", "r²SCAN+SOC single point with band energies (35 atoms, 3×3×3 k-mesh, with a search for the band edges over many further k-points): 28 s on 16 vCPUs (AMD EPYC).", "Together these used 18 vCPU-minutes.", "Of these, the runs added for a study of the band edges with spin–orbit coupling (methods run: r²SCAN, r²SCAN+SOC) used 14 vCPU-minutes.", "A calculation may also rest on runs that weren't added for it."]}}